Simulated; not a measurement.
{"formula": "K3Pr2SmO6", "space_group": "C2/m", "property": "relaxed structure and formation energy", "method": {"name": "r²SCAN", "program": "our DFT code", "known_error": "On compounds of trivalent lanthanides with 4f in the core in our tests, it missed measured volumes by 1.5% and five formation enthalpies by 0.1 eV per atom on average. Its competing phases and elements may have used any of our builds. Put on one zero, their energies agreed within 0.13 meV per atom in nine of ten, but about one magnetic run in fifty ended in another state."}, "notes": ["A learned potential took the relaxation's first steps, and DFT finished it. No distortion of lower symmetry was looked for, except any that an order of spins or orbitals brings, so the crystal may be unstable against one.", "The hull is built from a list of measured and predicted phases of these elements, in the same method. Most of those were relaxed by a learned potential and then loosely by DFT, which in a few left the potential's cell as it was.", "A label such as K1 counts that element's sites, in the structure's order.", "The formation energy is relative to bcc K, double hcp Pr, rhombohedral Sm and O₂ molecules.", "Our list of phases has no other structure of this formula, so none was compared.", "Pr and Sm are calculated as trivalent, with their 4f electrons held in the core, so those moments and levels are left out. Their PAW files are pslibrary's, regenerated with an added f projector that was set by agreement with VASP.", "The gap in r²SCAN is usually too narrow, unless a real 4f level lies inside it."], "structure": {"cell": {"a": 6.285, "b": 10.886, "c": 6.587, "beta": 108.53}, "sites": [["K", "2a", 0, 0, 0], ["K", "4g", 0, 0.3348, 0], ["Pr", "4h", 0, 0.1667, 0.5], ["Sm", "2d", 0, 0.5, 0.5], ["O", "4i", 0.2377, 0, 0.6929], ["O", "8j", 0.2277, 0.3367, 0.6934]], "relaxed_in": "r²SCAN", "before_relaxation": {"source": "a calculated one from the Alexandria database", "space_group": "C2/m", "cell": {"a": 6.32, "b": 10.947, "c": 6.655, "beta": 108.46}, "sites": [["K", "2a", 0, 0, 0], ["K", "4g", 0, 0.3347, 0], ["Pr", "4h", 0, 0.1667, 0.5], ["Sm", "2d", 0, 0.5, 0.5], ["O", "4i", 0.2361, 0, 0.691], ["O", "8j", 0.2276, 0.3362, 0.6914]]}}, "values": {"formation_energy_eV_per_atom": -2.826, "energy_above_hull_meV_per_atom": 2, "band_gap_eV": 4.11, "gap_is_direct": false, "least_direct_gap_eV": 4.15, "density_g_per_cm3": 5.02, "volume_Å3_per_atom": 17.8, "magnetic_order_without_4f_moments": "none", "dimensions_of_bonding": 3, "is_polar": false, "nearest_neighbours_Å": {"Sm–O": 2.38, "Pr–O": 2.44, "K–O": 2.81}, "neighbours": {"K1": "6 O (4 at 2.82 and 2 at 2.87 Å) [KO₆ octahedron, angles 78 to 102°]", "K2": "6 O (2 at 2.81, 2 at 2.82 and 2 at 2.88 Å) [KO₆ octahedron, angles 78 to 101°]", "Pr": "6 O at 2.44 Å [PrO₆ octahedron, angles 81 to 98°]", "Sm": "6 O at 2.38 Å [SmO₆ octahedron, angles 83 to 97°]", "O1": "1 Sm at 2.38 Å, 2 Pr at 2.44 Å and 3 K (2 at 2.81 and 1 at 2.87 Å)", "O2": "1 Sm at 2.38 Å, 2 Pr at 2.44 Å and 3 K (2 at 2.82 and 1 at 2.88 Å)"}, "shortest_distances_of_other_pairs_Å": {"K–K": 3.6, "Pr–Pr": 3.63, "Pr–Sm": 3.63, "K–Sm": 3.75, "K–Pr": 3.76}, "lowest_mixture_of_other_formulas": [{"formula": "KPrO2", "space_group": "R-3m", "share_of_atoms": 0.667, "formation_energy_eV_per_atom": -2.785, "structure_is_from": "the Materials Project"}, {"formula": "KSmO2", "space_group": "R-3m", "share_of_atoms": 0.333, "formation_energy_eV_per_atom": -2.912, "structure_is_from": "the Materials Project"}], "energy_above_that_mixture_meV_per_atom": 2}, "notes_on_the_results": {"notes": ["Through its 6 O, Pr shares edges with 3 Pr and 3 Sm. Through its 6 O, Sm shares edges with 6 Pr. That count leaves out K.", "Holding 4f in the core leaves false steps in formation energy from one lanthanide to the next. In our tests against measurement, and relative to La₂O₃, the sesquioxides in plain r²SCAN are bound too weakly by 0.4 eV for each Pr, 0.25 for Nd and 0.1 for Sm, and too strongly by up to 0.1 for Tb to Er and 0.2 for Tm. Gd's and Lu's, with 4f in the valence, are 0.15 and 0.2 too weak on that scale. The steps are smaller in alloys. The energy above the hull mostly cancels these steps. A frozen 4f shell overstates the lanthanides' contraction. In our r²SCAN tests against measured cells, insulators' volumes were typically 2% too large with Pr or Nd and 1 to 2% too small with Dy to Tm, against 0.5% too large with Y, La or Lu. Pr's filled 4f level can really lie above the anions' bands, and narrow the gap greatly. Pr₂O₃'s measured optical gap is 3.9 eV (quoted by Boust et al., arXiv:2110.00400), while in our test HSE06 gave 5.3 with Pr's 4f shell frozen. Sm's empty 4f level may really lie below the conduction band, and narrow the gap.", "No moments survive from a start with parallel spins.", "The band gap is indirect, from Γ to the zone-boundary point k = (0, 1, 0). The least direct gap lies at the zone-boundary point k = (0, 1, 0). Here k is in the reciprocal axes of the conventional cell."]}, "run_times": {"relaxation_and_ground_state": ["The learned potential PET-OMat, first guess at the structure, which DFT may not use (12 atoms): 8 s on 4 vCPUs (AMD EPYC).", "Our DFT code, r²SCAN single point, 2 runs (12 atoms): 29 s (45 k-points, spin-polarised) and 29 s (192 k-points) on 4 vCPUs (Intel Xeon).", "Our DFT code, r²SCAN relaxation (12 atoms, 45 k-points, 5 steps): 19 s on 4 vCPUs (Intel Xeon).", "Our DFT code, r²SCAN single point with band energies (12 atoms, 45 k-points, bands at 118 k-points): 14 s on 16 vCPUs (Intel Xeon).", "Our DFT code, r²SCAN single point with band energies, 2 runs (12 atoms, 45 k-points): 21 s (bands at 27 k-points) and 24 s (bands at 53 k-points) on 4 vCPUs (Intel Xeon).", "Together these used 12 vCPU-minutes."]}}